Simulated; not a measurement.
{"formula": "Cs2O", "space_group": "R-3m", "property": "point defect", "of": {"defect": "S on O's site"}, "method": {"name": "r²SCAN+rVV10 supercell at one k-point, searched from several starting structures in PBEsol, corrected for its size, and set against HSE06's band edges", "program": "VASP 6.6.1, with our DFT code for the band edges and the permittivity, and pydefect 0.10.1 for the correction"}, "notes": ["Charges from +2 to −2 were calculated, in a supercell of 48 atoms whose images lie 11.5 Å apart. There, at one mean-value k-point, away from Γ, VASP relaxed 19 defect structures with PBEsol, and then, with r²SCAN+rVV10, the best at each charge that the defect held. A relaxation stops, often at its first step in the second functional, once it is predicted to gain under 4 meV more in the first or 8 meV in the second, and that gain is counted. One that runs out of steps may have up to 50 meV left. The size correction (after Kumagai and Oba) uses a static permittivity of 5.5 to 13.6 by axis.", "An electron that might trap itself beside it wasn't sought. Only the nearest neighbours are listed, so longer bonds may be left out.", "The remaining notes are on the crystal's structure and ground state.", "The gap in r²SCAN+rVV10 is typically 20 to 30% too narrow, by our tests."], "caution": "Some of these results are doubtful; see the notes after them.", "structure": {"cell": {"a": 4.132, "c": 19.421}, "sites": [["Cs", "6c", 0, 0, 0.2553], ["O", "3a", 0, 0, 0]], "relaxed_in": "r²SCAN+rVV10", "starting_structure": "a measured one from the Crystallography Open Database"}, "values": {"stable_charges": null, "transition_levels": null, "formation_energy_with_fermi_level_at_valence_band_top_eV": null, "formation_energy_with_fermi_level_in_mid_gap_eV": null}, "ground_state": {"method": "r²SCAN+rVV10", "program": "our DFT code", "energy_above_hull_meV_per_atom": 0, "magnetic_order": "none"}, "notes_on_the_results": {"notes": ["The band edges are HSE06's, by our DFT code, 2.3 eV apart. Aligned by the mean electrostatic potential, HSE06's valence-band top lies 0.58 eV below r²SCAN+rVV10's, and its conduction-band bottom 0.12 eV above r²SCAN+rVV10's, whose gap is 1.57 eV with the supercell's settings. Unless it is said below, a deep level stays put while those edges move, so its depth changes by that edge's shift.", "The defect's levels aren't settled, since at a charge of −2 the whole cell rearranged. Started from the same rearrangement, the perfect supercell gains nothing that matters in PBEsol, so the rearrangement is the defect's own, and reaches too far for this cell.", "The study goes on without counting those runs of the defect, so none of the numbers below is settled. That leaves no calculated state at a charge of −2, though one there may be stable. It may lie far lower, so any formation energy below may be far too high, and any charge beyond those that were calculated is a guess. As the Fermi level rises through the gap, the defect's charge goes from +2 to 0. (+2/0) lies 0.50 eV above the valence-band top and 1.77 eV below the conduction-band bottom. It takes more than one electron at once (negative U), and there the charge +1 lies 0.23 eV higher with its hole self-trapped (and its self-interaction taken out).", "At a charge of 0, it has 6 Cs at 3.14 to 3.28 Å, where O had 6 Cs at 2.83 Å, and lies 0.5 Å off the site. At a charge of +2, it has 1 O at 1.70 Å, where O had 6 Cs at 2.83 Å (of which 6 Cs are now 3.07 to 3.52 Å away), and lies 0.9 Å off the site, and one O atom has moved 1.6 Å towards the defect's site.", "Formation energy, not settled: 1.00 eV with the Fermi level in mid-gap (0.01 eV at the valence-band top and 1.00 eV at the conduction-band bottom), under the conditions of growth that favour the defect most, with chemical potentials, counted from the elements at 0 K, of −3.66 eV for S and −3.41 eV for O, in equilibrium with solid Cs₂S from the Materials Project.", "At a charge of +1 the defect can capture an electron from the conduction-band bottom, which frees 2.00 eV. Its luminescence isn't settled, since its levels aren't, so these numbers are only for information. The atoms then move, by 8.5 amu^½ Å in mass-weighted distance, and give 0.46 eV to phonons, so the emission peaks at 1.54 eV. Of that relaxation, 0.24 eV is the correction for the cell's size, mostly for the ions' polarisation beyond it. The motion and its forces are only those within the cell. By the forces that set off that motion, the phonons' mean energy is 20 meV, and so the Huang–Rhys factor is 23. That makes the band 0.23 eV wide at half its height in the cold, and 0.37 eV at 300 K. The two states' parabolas cross 1.3 eV up, which is the classical barrier to capture without light. Any error in HSE06's gap passes into these energies. This capture is at the level (+1/0), 0.27 eV above the valence-band top and 2.00 eV below the conduction-band bottom. That isn't among the levels above, since the state at a charge of +1 misses being stable by 0.23 eV where it comes nearest. In that state the hole traps itself. 77% of its orbital is on one O. The O's 6 bonds to Cs, of 2.78 to 2.86 Å, change by between −0.09 and +0.17 Å. Farther out, one S at 4.27 Å moves most, by 0.55 Å.", "At a charge of −2 at least one starting structure didn't settle, or rearranged the whole cell, and is left out."], "on_the_method": {"known_error": "This sort of defect wasn't checked systematically, but donors' levels deeper than 0.1 eV were 0.4 eV from measured ones on average, and anion vacancies' 0.6 eV; formation energies were 0.5 eV off for Schottky and Frenkel pairs, nearly all in halides, and a like calculation of neutral oxygen vacancies was 0.8 eV off."}}, "run_times": {"this_property": ["Our DFT code, r²SCAN single point, 2 runs (3 atoms): 4 s (108 k-points) and 6 s (500 k-points) on 4 vCPUs (AMD EPYC).", "Our DFT code, r²SCAN single point with band energies, 3 runs (3 atoms, 108 k-points): from 4 s (bands at 11 k-points) to 5 s (bands at 19 k-points) on 4 vCPUs (AMD EPYC), summing to 14 s.", "Our DFT code, HSE06 single point with band energies (3 atoms, 108 k-points, bands at 1 k-point): 6 s on 16 vCPUs (AMD EPYC).", "Our DFT code, r²SCAN single point with band energies (3 atoms, 196 k-points, bands at 4 k-points): 3 s on 4 vCPUs (AMD EPYC 9R45).", "Our DFT code, r²SCAN DFPT Γ-point phonons, permittivity and Born charges with their ground state (3 atoms, 196 k-points, further k-points of its own for the field's response): 29 s on 4 vCPUs (Intel Xeon Platinum 8488C).", "pydefect, finite-size charge corrections, 23 runs: 2 to 4 s each on 4 vCPUs (Intel Xeon), summing to 59 s.", "Its runs, timed or not, include those on the perfect crystal, and any on an element, but not those behind its hull of competing phases."]}}